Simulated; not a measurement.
{"formula": "Rb2Pt3S4", "space_group": "Fmmm", "property": "doping limits", "method": {"name": "r²SCAN+rVV10 supercells of the charged native defects, at one k-point, corrected for their size, and set against HSE06's band edges", "program": "VASP 6.6.1, with our DFT code for the band edges and the permittivity, and pydefect 0.10.1 for the correction", "known_error": "Where two crystals' limits differed by 0.75 eV or more, the one with the lower value had reached the higher measured carrier density in 26 of 26 p-type pairs, mostly against three oxides, and 36 of 47 n-type ones, and in wide gaps the limits can be too hopeful by 0.7 eV or more."}, "notes": ["The limits are from vacancies of Rb, Pt and S; interstitial Rb, Pt and S; the antisites S on Rb, S on Pt, Rb on S, Pt on S, Pt on Rb and Rb on Pt. Net charges are in brackets, with any spin. With its electrons paired, each is taken at its usual charges, or, if it has none, at growing charges of both signs, up to one that is too great for it, and beyond 4 only as far as its ions' full charges lead. Unpaired electrons are tried where one of those states has a level for them. A listed state needn't be the defect's stable one anywhere in the gap, and at a high charge may include carriers that the host traps beside it. The supercell has 54 atoms, and its images lie 10.9 Å apart. There, at one mean-value k-point, away from Γ, VASP relaxed 84 defect structures with PBEsol, and then, with r²SCAN+rVV10, each defect's best at each charge that it held. A relaxation stops, often at its first step in the second functional, once it is predicted to gain under 4 meV more in the first or 8 meV in the second, and that gain is counted. One that runs out of steps may have up to 50 meV left. The size correction (after Kumagai and Oba) uses a static permittivity of 6.9 to 10.1 by axis.", "A limit is the Fermi level at which the first of these native defects costs nothing, and says nothing of whether a dopant dissolves or is shallow.", "The remaining notes are on the crystal's structure and ground state.", "The gap in r²SCAN+rVV10 is typically 20 to 30% too narrow, by our tests."], "caution": "Some of these results are doubtful; see the notes after them.", "values": {"host_band_gap_eV": 2.37, "p_type_limit_above_valence_band_eV": -0.58, "n_type_limit_below_conduction_band_eV": 0.54, "growth_for_these_limits": "the best for each doping"}, "structure": {"cell": {"a": 6.344, "b": 10.894, "c": 12.715}, "sites": [["Rb", "8i", 0, 0, 0.3479], ["Pt", "4a", 0, 0, 0], ["Pt", "8e", 0.25, 0.25, 0], ["S", "16m", 0, 0.1671, 0.1172]], "relaxed_in": "r²SCAN+rVV10", "starting_structure": "a measured one from the Crystallography Open Database"}, "ground_state": {"method": "r²SCAN+rVV10", "program": "our DFT code", "energy_above_hull_meV_per_atom": 16, "magnetic_order": "none"}, "notes_on_the_results": {"notes": ["Aligned by the mean electrostatic potential, HSE06's valence-band top lies 0.49 eV below r²SCAN+rVV10's, and its conduction-band bottom 0.35 eV above r²SCAN+rVV10's, whose gap is 1.53 eV with the supercell's settings. These values leave out spin–orbit coupling, which narrows the ground state's gap by 0.02 eV. The chemical potentials are bounded by the crystal's competing phases, calculated in our DFT code with r²SCAN+rVV10 at 0 K. Any lower form of its own formula is ignored. These energies put the crystal 16 meV per atom above its competing phases of other formulas, which is within the functional's error, so it is taken as level with them, which narrows the chemical potentials' range or fixes them.", "p-type limit: −0.58 eV, counted from the valence-band top into the gap, and so inside the band. Only with the Fermi level there would interstitial Pt (2+) cost nothing. This is with chemical potentials, counted from the elements at 0 K, of −1.80 eV for Rb, −0.15 eV for Pt and −0.89 eV for S, in equilibrium with solid PtS from the Materials Project, solid Rb₂PtS₂ from the Materials Project and solid RbPt₂S₃ (structure by analogy). The limit depends on how stable solid RbPt₂S₃ really is, for which only a predicted structure was used.", "In that growth, with the Fermi level at the valence-band top, the formation energies, in the order in which the donors would pin it, are 1.15 eV for interstitial Pt (2+), 1.16 eV for the S vacancy (+, spin 1/2), 2.60 eV for Pt on S (2+), 1.35 eV for interstitial Pt (+, spin 1/2), 4.14 eV for S on Rb (3+, spin 1), 1.44 eV for Rb on S (+), 1.68 eV for Pt on S (+, spin 1/2), 3.43 eV for S on Pt (2+), 3.46 eV for S on Rb (2+, spin 1/2), 1.94 eV for interstitial Rb (+), 2.13 eV for Pt on Rb (+), 2.96 eV for S on Pt (+, spin 1/2) and 3.39 eV for S on Rb (+). Where a defect costs more at a greater charge, by these energies it never takes that charge with the Fermi level in the gap. Interstitial Pt (2+) has 3 S at 2.29 to 2.37 Å and 1 Pt at 2.73 Å.", "n-type limit: 0.54 eV, counted from the conduction-band bottom into the gap. With the Fermi level there, the Rb vacancy (−) costs nothing. This is with chemical potentials, counted from the elements at 0 K, of −1.73 eV for Rb, 0.00 eV for Pt and −1.04 eV for S, in equilibrium with elemental Pt, solid PtS from the Materials Project and solid Rb₂PtS₂ from the Materials Project.", "In that growth, with the Fermi level at the conduction-band bottom, the formation energies, in the order in which the acceptors would pin it, are −0.54 eV for the Rb vacancy (−), −0.99 eV for the Pt vacancy (2−), 0.13 eV for the Pt vacancy (−, spin 1/2), 0.63 eV for Pt on S (3−, spin 1/2), 0.95 eV for Pt on S (4−), 0.51 eV for S on Pt (2−), 1.33 eV for S on Rb (3−), 1.50 eV for Pt on S (2−), 1.52 eV for S on Rb (2−, spin 1/2), 0.92 eV for Rb on Pt (−), 1.86 eV for the S vacancy (2−), 1.02 eV for the S vacancy (−, spin 1/2), 3.39 eV for Rb on S (3−), 2.28 eV for interstitial S (2−), 1.21 eV for S on Rb (−), 1.42 eV for S on Pt (−, spin 1/2), 1.49 eV for Pt on S (−, spin 1/2), 3.02 eV for Rb on S (2−, spin 1/2), 2.31 eV for interstitial S (−, spin 1/2) and 2.40 eV for Rb on S (−). Where a defect costs more at a greater charge, by these energies it never takes that charge with the Fermi level in the gap. Around the Rb vacancy (−), its 8 nearest S (at first 3.45 to 3.68 Å away) move by under 0.05 Å on average, its 6 nearest Pt (at first 3.70 Å away) move about 0.05 Å outwards, and its 3 nearest Rb (at first 3.87 to 4.03 Å away) move about 0.3 Å inwards.", "The S vacancy (2+), interstitial Pt (4+), interstitial Pt (3+), S on Pt (4+), S on Pt (3+), Rb on S (3+), Rb on S (2+), Pt on S (4+), Pt on S (3+), Pt on Rb (3+) and Pt on Rb (2+) are left out, since each doesn't hold that charge here, and takes electrons from the valence band or from distant atoms. S on Pt (4−) and S on Pt (3−) are left out, since each doesn't hold that charge here, and gives electrons to the conduction band or to distant atoms. Whether a defect holds a charge was tested only in PBEsol or r²SCAN, so a state that is left out might be held with the Fermi level between r²SCAN's band edge and HSE06's. The p-type limit lies beyond r²SCAN's own band edge, so such a state could pin the Fermi level sooner. A hole or an electron in a wide orbital that is made of a band's own states is taken to move with that band's edge from r²SCAN to HSE06. The formation energies above include that change, which is 0.98 eV for S on Rb (+), 0.98 eV for S on Rb (3+, spin 1), 0.49 eV for S on Rb (2+, spin 1/2), 0.98 eV for S on Pt (2+), 0.49 eV for S on Pt (+, spin 1/2), 0.98 eV for Pt on S (2+), 0.70 eV for the S vacancy (2−), 0.35 eV for S on Rb (2−, spin 1/2), 0.70 eV for Rb on S (3−) and 0.35 eV for Rb on S (2−, spin 1/2).", "Another form of this crystal is 1 meV per atom lower, so this one may be unstable to a distortion that this supercell can't hold."]}, "run_times": {"this_property": ["Our DFT code, r²SCAN single point, 2 runs (9 atoms): 6 s (45 k-points) and 10 s (180 k-points) on 4 vCPUs (AMD EPYC).", "Our DFT code, r²SCAN single point with band energies, 3 runs (9 atoms, 45 k-points): from 6 s (bands at 15 k-points) to 13 s (bands at 60 k-points) on 4 vCPUs (AMD EPYC), summing to 27 s.", "Our DFT code, HSE06 single point with band energies (9 atoms, 45 k-points, bands at 6 k-points): 73 s on 16 vCPUs (Intel Xeon).", "Our DFT code, r²SCAN single point with band energies (9 atoms, 5×5×5 k-mesh, bands at 4 k-points): 12 s on 4 vCPUs (Intel Xeon).", "Our DFT code, r²SCAN DFPT Γ-point phonons, permittivity and Born charges with their ground state (9 atoms, 105 k-points, further k-points of its own for the field's response): 27 s on 16 vCPUs (AMD EPYC).", "pydefect, finite-size charge corrections, 119 runs: 2 to 4 s each on 4 vCPUs, summing to 5.2 min.", "Its runs, timed or not, include those on the perfect crystal, and any on an element, but not those behind its hull of competing phases."]}}